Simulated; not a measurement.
{"title": "The residual resistivity of Ni2Si (δ phase) with O between the sites, 6.2 for each 100 of all its sites", "composition, at.%": {"Si": 31.4, "Ni": 62.7, "O": 5.9}, "the perfect crystal": "Ni2Si (δ phase), Pnma (62)", "series": ["The residual resistivity of Ni2Si (δ phase) with O between the sites", "The residual resistivity of Ni2Si (δ phase) with defects, about 6 for each 100 of all the crystal's sites", "The residual resistivity of conductors with O between the sites, about 6 for each 100 of all the crystal's sites"], "method": "The Kubo–Greenwood formula, summed by our own script on the levels and velocities of plane-wave PAW DFT in VASP 6.6.1, in r²SCAN, PBEsol and LDA, all on structures that PBEsol relaxed at 520 eV on 2×2×2 k-points. Each method has one self-consistent run on each cell, on 8 other inequivalent k-points, at 400 eV, with a Gaussian smearing of 0.1 eV and the PBE PAW datasets O, Si and Ni. These cells have no spin, since PBEsol, begun with parallel moments, had kept none over 0.15 μB by the end of its relaxation, though its iterations can lose weak ones. A periodic cell conducts perfectly by itself, so each one's conductivity, as a mean over directions, was summed with an added scattering rate η of 0.1 to 0.5 eV (a Lorentzian's half width), and fitted to 1/(ρ + aη) + cη. The result is the cells' mean ρ, and the extrapolation is our own. The atoms are at rest, so it leaves out phonons, as well as grain boundaries, surfaces, spin–orbit coupling and localisation beyond the cell.", "structures found by": "Three supercells of different shapes each had 64 Si and 128 Ni sites. In each, 12 O atoms were put at random, but at least 2.45 Å apart, on images of one place. That place is the lowest that the learned potential PET-MAD found for a lone one, by relaxing it from 8 holes and points between neighbours. Each cell was shaken and relaxed on PET-MAD, and PBEsol then relaxed its atoms and its cell. The disorder is frozen in, and wasn't annealed. We didn't calculate whether the crystal would hold so much, or would hold it in this form, so a real film may instead have other defects, clusters or a second phase.", "our tests": "We compared about 680 of our results with about 3 defects for each 100 sites, in PBEsol, with the dilute limit by another method and program, which they needn't match exactly. In hosts with ample carriers, about 530 defects with no spin gave a median of 0.99 times that limit, with four fifths between 0.78 and 1.22 times, and all between 0.3 and 2.5. Another 70 weak scatterers, whose limit is under 5 µΩ·cm, gave 0.8 to 2.3 times, and 34 that were run with spin 0.2 to 1.9. In semimetals and other hosts with few carriers, 46 gave 0.1 to 3.3 times. That leaves out the cases that we call unresolved and ten whose guests lay in another place, and no larger amount was compared. The functionals share these errors, so their spread is no bound on them.", "lab check": "This method narrowly passed its lab check on crystals. r²SCAN (or PBEsol, for three with moments) was off by a factor of 1.32 on average, where our limit for passing is 1.35, against the measured residual resistivities of 21 crystals with 2 to 26% of vacancies or solutes. It gave 0.6 to 1.3 times the measured value, but 3.5 times for one nitride whose perfect crystal is unstable. It put in the right order all ten pairs that differ only in amount, and whose measured values differ by over 20%. None had interstitials or exchanged atoms, and none was of NiAl, TiN, Ru, Mo, Rh or Ir.", "results": {"r²SCAN": {"the residual resistivity, in µΩ·cm": 128, "the same from each cell alone, µΩ·cm": [123, 135, 126], "the same from η of 0.2 to 0.6 eV, µΩ·cm": 132, "the same for the perfect crystal, which should give zero, µΩ·cm": 4.5, "states at the Fermi level, per eV and atom": 0.38, "the perfect crystal's states there": 0.47}, "PBEsol": {"the residual resistivity, in µΩ·cm": 127, "the same from each cell alone, µΩ·cm": [122, 134, 125], "the same from η of 0.2 to 0.6 eV, µΩ·cm": 131, "the same for the perfect crystal, which should give zero, µΩ·cm": 4.8, "states at the Fermi level, per eV and atom": 0.4, "the perfect crystal's states there": 0.49}, "LDA": {"the residual resistivity, in µΩ·cm": 126, "the same from each cell alone, µΩ·cm": [120, 133, 124], "the same from η of 0.2 to 0.6 eV, µΩ·cm": 130, "the same for the perfect crystal, which should give zero, µΩ·cm": 4.8, "states at the Fermi level, per eV and atom": 0.4, "the perfect crystal's states there": 0.49}}, "the methods' range, as % of their mean": 2, "the resistivity over the number of defects for each 100 of all the sites, µΩ·cm": {"r²SCAN": 20, "PBEsol": 20, "LDA": 20}, "each element's rough share of the states at the Fermi level within the atoms' spheres, in r²SCAN, %": {"Si": 6, "Ni": 92, "O": 2}, "the relaxed cells, in PBEsol": {"density, g/cm³": 7.33, "the perfect crystal's density, g/cm³": 7.58, "swelling over the perfect crystal with as many sites, % by volume (unsure by 0.5 points or more)": 5.4, "a guest's mean number of host atoms within 1.25 times its distance from the second nearest": {"Si": 2.0, "Ni": 3.2}, "the largest principal strain of any cell against the perfect crystal, at equal volumes, % (unsure by up to 2 points)": 2.1, "rms move of the atoms from their sites, Å": 0.18, "shortest and typical distance from an atom of the first element to the nearest of the second, Å": {"O–O": [3.18, 4.22], "O–Si": [1.74, 1.76], "O–Ni": [1.97, 2.06], "Si–Si": [2.83, 3.06], "Si–Ni": [2.15, 2.26], "Ni–Ni": [2.39, 2.49]}}, "the first cell": {"vectors, Å": [[-10.048, -3.605, -7.179], [-10.137, 3.766, 7.216], [-0.079, 11.124, -7.233]], "atoms, Å": [["O", -7.73, 9.35, -3.53], ["O", -17.8, 9.35, -3.69], ["O", -12.65, 9.33, -3.69], ["O", -12.56, 5.7, -3.68], ["O", -7.57, 1.89, 3.58], ["O", -10.34, 11.1, -0.11], ["O", -4.84, 5.28, -7.07], ["O", -10.07, 3.82, -7.06], ["O", -4.9, 9.24, -7.11], ["O", -17.84, 5.87, -3.56], ["O", -15.34, 5.89, -0.03], ["O", -7.67, 5.7, -3.45], ["Si", -11.17, 1.01, 0.78], ["Si", -3.92, 10.23, -8.18], ["Si", -13.8, 12.14, -4.49], ["Si", -11.66, 2.87, 4.41], ["Si", -11.01, 4.65, 0.88], ["Si", -4.02, 2.74, -0.75], ["Si", -13.71, 4.71, 2.87], ["Si", -1.42, 2.77, -2.7], ["Si", -11.19, 8.46, -6.48], ["Si", -14.23, 10.3, -0.94], ["Si", -13.86, 8.44, -4.61], ["Si", -11.63, 10.34, -2.68], ["Si", -6.2, 1.0, -6.26], ["Si", -9.0, 2.86, -0.72], ["Si", -8.65, 0.99, -4.35], ["Si", -6.48, 2.82, -2.76], ["Si", -6.05, 0.88, 0.76], ["Si", -9.08, 14.01, -0.87], ["Si", -8.89, 12.1, -4.57], ["Si", -16.44, -0.72, -2.71], ["Si", -6.2, 4.73, -6.13], ["Si", -9.1, 6.55, -0.76], ["Si", -8.63, 4.63, -4.45], ["Si", -6.32, 6.53, -2.62], ["Si", -6.16, 4.61, 0.79], ["Si", -9.0, -0.81, -7.97], ["Si", -8.63, 4.71, 2.83], ["Si", -16.62, 2.94, -2.82], ["Si", -6.29, 8.46, -6.33], ["Si", -8.99, 10.24, -0.87], ["Si", -8.77, 8.41, -4.6], ["Si", -6.39, 10.24, -2.74], ["Si", -16.32, 4.76, -6.4], ["Si", -9.07, 2.81, -8.08], ["Si", -8.81, 8.34, 2.76], ["Si", -16.6, 6.64, -2.62], ["Si", -16.14, 8.5, -6.48], ["Si", -9.18, 6.59, -8.07], ["Si", -19.01, 8.5, -4.6], ["Si", -6.61, 6.63, -9.99], ["Si", -11.14, -2.68, -6.36], ["Si", -14.09, 10.4, -8.08], ["Si", -13.63, 8.47, -11.61], ["Si", -11.58, -0.81, -2.8], ["Si", -11.11, 8.37, 0.86], ["Si", -4.17, 6.49, -0.77], ["Si", -3.41, 4.57, -4.31], ["Si", -1.66, 6.48, -2.76], ["Si", -11.21, 1.04, -6.35], ["Si", -14.14, 2.98, -0.73], ["Si", -13.69, 1.04, -4.42], ["Si", -11.51, 2.88, -2.76], ["Si", -1.13, 8.41, -6.33], ["Si", -14.06, 6.63, -8.0], ["Si", -3.51, 8.33, -4.41], ["Si", -11.75, 6.6, -10.02], ["Si", -11.32, 4.76, -6.27], ["Si", -13.9, 6.42, -0.9], ["Si", -13.73, 4.68, -4.51], ["Si", -11.5, 6.61, -2.61], ["Si", -16.17, 1.11, 0.78], ["Si", -9.24, 10.3, -8.1], ["Si", -8.75, 8.43, -11.7], ["Si", -6.49, -0.89, -2.82], ["Ni", -10.43, 12.35, -1.76], ["Ni", -14.95, 2.98, 1.51], ["Ni", -13.01, 12.13, -2.18], ["Ni", -12.42, 2.86, 2.16], ["Ni", -11.13, 12.13, -4.11], ["Ni", -4.19, -0.92, -3.19], ["Ni", -13.51, 1.13, 0.4], ["Ni", -1.72, 10.19, -7.68], ["Ni", -10.35, 4.72, 5.78], ["Ni", -4.72, 2.85, -5.38], ["Ni", -2.72, 0.94, -2.09], ["Ni", -12.34, 6.49, 2.23], ["Ni", -10.97, 4.72, 3.21], ["Ni", -4.17, 2.74, -3.02], ["Ni", -13.22, 4.69, 0.64], ["Ni", -1.72, 2.76, -0.4], ["Ni", -10.4, 8.47, -1.47], ["Ni", -14.96, 10.37, -5.81], ["Ni", -13.0, 8.22, -1.86], ["Ni", -12.46, 10.47, -5.44], ["Ni", -10.88, 8.37, -4.1], ["Ni", -14.6, 10.34, -3.23], ["Ni", -13.53, 8.54, -6.86], ["Ni", -12.08, 10.09, -0.49], ["Ni", -5.24, 0.85, -1.49], ["Ni", -9.83, 2.66, -5.38], ["Ni", -7.78, 0.96, -2.15], ["Ni", -7.26, 2.85, -4.99], ["Ni", -5.87, 0.96, -4.0], ["Ni", -9.17, 2.86, -3.04], ["Ni", -8.44, 1.04, -6.66], ["Ni", -6.62, 2.7, -0.47], ["Ni", -15.36, 8.54, -8.71], ["Ni", -9.89, 2.78, 1.52], ["Ni", -7.88, 11.92, -1.92], ["Ni", -7.36, 3.0, 1.83], ["Ni", -5.81, 12.05, -4.05], ["Ni", -9.44, 2.97, 4.04], ["Ni", -8.43, 1.01, 0.41], ["Ni", -16.8, 10.38, -7.75], ["Ni", -5.28, 4.61, -1.45], ["Ni", -9.9, 6.54, -5.74], ["Ni", -7.78, 4.5, -1.75], ["Ni", -7.33, 6.75, -5.32], ["Ni", -5.61, 4.66, -3.96], ["Ni", -9.4, 6.67, -3.12], ["Ni", -8.3, 4.86, -6.65], ["Ni", -6.73, 6.46, -0.38], ["Ni", -15.32, 1.13, -1.5], ["Ni", -9.91, 6.54, 1.58], ["Ni", -17.85, 1.08, -2.09], ["Ni", -7.42, 6.59, 2.12], ["Ni", -16.0, 1.08, -4.03], ["Ni", -9.28, 6.55, 4.08], ["Ni", -8.56, 4.75, 0.53], ["Ni", -16.76, 2.95, -0.4], ["Ni", -5.32, 8.41, -1.44], ["Ni", -9.93, 10.26, -5.77], ["Ni", -7.83, 8.17, -1.81], ["Ni", -7.37, 10.42, -5.39], ["Ni", -5.71, 8.32, -4.0], ["Ni", -9.51, 10.37, -3.15], ["Ni", -8.56, 8.47, -6.86], ["Ni", -6.73, 10.23, -0.51], ["Ni", -15.46, 4.64, -1.79], ["Ni", -9.93, 10.1, 1.75], ["Ni", -17.98, 4.62, -1.82], ["Ni", -17.48, 6.8, -5.39], ["Ni", -15.86, 4.73, -4.18], ["Ni", -9.53, 2.99, -10.27], ["Ni", -8.59, 8.43, 0.49], ["Ni", -6.96, 2.97, -7.59], ["Ni", -15.64, 8.52, -1.75], ["Ni", -9.86, 6.62, -13.01], ["Ni", -8.0, 4.62, -9.08], ["Ni", -17.47, 10.57, -5.4], ["Ni", -15.97, 8.4, -4.18], ["Ni", -9.57, 6.68, -10.41], ["Ni", -18.36, 8.66, -6.75], ["Ni", -6.94, 6.69, -7.77], ["Ni", -10.41, 8.44, -8.75], ["Ni", -4.84, 2.76, 1.49], ["Ni", -12.87, 8.48, -9.31], ["Ni", -12.39, -0.8, -5.1], ["Ni", -11.06, 8.49, -11.28], ["Ni", -14.22, -0.79, -3.17], ["Ni", -3.39, 0.89, 0.45], ["Ni", -11.77, 10.31, -7.76], ["Ni", -10.36, 1.02, -8.59], ["Ni", -4.8, 6.69, -5.53], ["Ni", -2.77, 4.55, -2.03], ["Ni", -2.31, 6.44, -5.11], ["Ni", -11.05, 8.38, 3.27], ["Ni", -4.09, 6.45, -3.11], ["Ni", -13.29, 8.13, 0.6], ["Ni", -12.03, 2.82, -7.66], ["Ni", -10.29, 1.07, -1.5], ["Ni", -14.96, 2.85, -5.7], ["Ni", -12.81, 1.04, -2.1], ["Ni", -12.38, 2.9, -5.06], ["Ni", -10.99, 1.0, -3.99], ["Ni", -14.23, 2.86, -3.16], ["Ni", -13.51, 1.02, -6.72], ["Ni", -11.74, 2.84, -0.41], ["Ni", -10.47, 4.89, -8.93], ["Ni", -4.83, 10.33, -5.43], ["Ni", -12.92, 4.72, -9.24], ["Ni", -2.33, 10.22, -5.15], ["Ni", -11.07, 4.74, -11.27], ["Ni", -4.15, 10.2, -3.12], ["Ni", -3.23, 8.22, -6.78], ["Ni", -11.75, 6.57, -7.7], ["Ni", -10.34, 4.69, -1.48], ["Ni", -14.94, 6.55, -5.79], ["Ni", -12.91, 4.54, -1.81], ["Ni", -12.44, 6.83, -5.4], ["Ni", -10.75, 4.66, -4.05], ["Ni", -14.49, 6.64, -3.15], ["Ni", -13.5, 4.74, -6.76], ["Ni", -11.67, 6.48, -0.35], ["Ni", -5.42, 8.32, -8.95], ["Ni", -9.88, -0.81, -5.72], ["Ni", -7.95, 8.43, -9.45], ["Ni", -7.37, -0.85, -5.07], ["Ni", -16.12, 12.2, -4.14], ["Ni", -9.29, -0.85, -3.19], ["Ni", -18.51, 1.15, 0.42], ["Ni", -7.04, 10.26, -7.84]]}, "run_times": ["relaxations with the learned potential PET-MAD, and not DFT, 5 runs (61 to 204 atoms): 63 to 111 s each on 4 vCPUs (AMD EPYC).", "PBEsol test for moments, in VASP, 4 runs (192 to 204 atoms): 1,002 to 2,086 s each on 32 vCPUs (AMD EPYC, Intel Xeon).", "PBEsol relaxation, in VASP, 6 runs (192 to 204 atoms): 1,263 to 6,360 s each on 32 vCPUs (AMD EPYC, Intel Xeon).", "r²SCAN single point with optical matrix elements, in VASP, 6 runs (192 to 204 atoms): 1,732 to 3,635 s each on 32 vCPUs (AMD EPYC, Intel Xeon).", "PBEsol single point with optical matrix elements, in VASP, 6 runs (192 to 204 atoms): 1,076 to 3,467 s each on 32 vCPUs (AMD EPYC, Intel Xeon).", "LDA single point with optical matrix elements, in VASP, 6 runs (192 to 204 atoms): 1,656 to 5,712 s each on 32 vCPUs (AMD EPYC)."]}